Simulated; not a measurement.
{"formula": "Mg2TiZn6", "space_group": "P6/mmm", "property": "magnetic ground state among collinear orders", "method": {"name": "r²SCAN", "program": "dft", "known_error": "On metals with no moment on V to Ni or in an f shell in our tests, it told rightly whether a magnet has a net moment or is an antiferromagnet in 4 of 7, gave moments to 7 of 18 that have no magnetic order, and made weak magnets' moments several times too large. Its competing phases and elements may have used any of our builds. Put on one zero, their energies agreed within 0.13 meV per atom in nine of ten, but about one magnetic run in fifty ended in another state."}, "notes": ["The moments are spins alone, and a site's is that within a sphere whose radius is about 0.4 of its atom's shortest bond.", "r²SCAN can give a metal moments that are too large, or that the real one lacks, and can choose the wrong order."], "caution": "Some of these results are doubtful; see the notes after them.", "structure": {"cell": {"a": 7.51, "c": 2.917}, "sites": [["Mg", "2c", "1/3", "2/3", 0], ["Ti", "1a", 0, 0, 0], ["Zn", "6k", 0.3304, 0, 0.5]], "relaxed_in": "r²SCAN", "starting_structure": "a calculated one from the Alexandria database"}, "values": {"magnetic_order": "ferromagnetic", "kind_of_order_is_decided_in_this_method": true, "net_moment_μB_per_formula_unit": 1.33, "magnetisation_T": 0.11, "site_moments_μB": {"Ti": 0.99}, "spin_polarisation_at_fermi_level_percent": -18, "list_of_orders": [{"order": "parallel spins", "energy_meV_per_magnetic_atom": 0}, {"order": "spins opposed in none of the Ti–Ti pairs at 2.93 Å and 1/3 at 7.50 Å", "energy_meV_per_magnetic_atom": 13.3}, {"order": "spins opposed in none of the Ti–Ti pairs at 2.93 Å and 2/3 at 7.50 Å", "energy_meV_per_magnetic_atom": 36}, {"order": "spins opposed in half of the Ti–Ti pairs at 2.93 Å and 2/3 at 7.50 Å", "energy_meV_per_magnetic_atom": 79}, {"order": "spins opposed in all of the Ti–Ti pairs at 2.93 Å and none at 7.50 Å", "energy_meV_per_magnetic_atom": 142}]}, "ground_state": {"method": "r²SCAN", "program": "dft", "energy_above_hull_meV_per_atom": 57}, "notes_on_the_results": {"notes": ["By their coarse meshes of k-points, the list's energies can be several meV off.", "The polarisation is averaged over about 0.1 eV, and is negative since it favours the minority spin.", "This is the lowest state found from eight collinear starts. The list's distances and energies, per Ti, are from rougher runs with fewer k-points, on the structure relaxed from parallel spins. With the two compared states relaxed and with the full k-points, the best other state of short period (spins opposed in none of the pairs at 2.93 Å and 2/3 at 7.50 Å) lies 24 meV per Ti higher. An order that turns over less often, as with two layers up and two down, or unevenly, as with one spin in four, lies closer to parallel spins, at +16.1 meV per Ti with the full k-points, but isn't counted as the best other state. The list leaves out further states, from +89 up."]}}